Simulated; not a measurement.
{"series": "added X (5.1 per nm², or 1/3 for each (1×1) cell of the unreconstructed face), on bare Pd(111)", "what_changes": "the halogen X", "about": "These values are gathered from the members' own records, and the series may have further members that aren't given here. A pair of members is compared in the methods that have both. The methods disagree on it if two put it in opposite orders, each by more than any stated margin, and it's otherwise too close to tell if one is within that margin. Signs are counted likewise. A percentage is null where the mean size is within the margin. Agreement between methods doesn't show that they're right.", "quantities": [{"quantity": "the mean energy of 1/2 X₂(g) → X(surface), in eV", "methods_and_checks": ["r²SCAN+rVV10, on the lowest structures that a search on learned potentials and DFT's relaxations found. A mean or a change counts from the starting surface. RPBE and rev-vdW-DF2 are single points on the r²SCAN+rVV10 structures and lattice, and of those only rev-vdW-DF2 has dispersion. The cell keeps the untreated lattice, so a modified layer can be strained. Energies have no zero-point, thermal or spin–orbit terms, and none is a barrier. Against measurements, r²SCAN+rVV10 overbound atoms on metals by a mean 12% of their bonds (28% for halogens), where RPBE erred by 5%, and its shifts of levels were off by 38%. Both missed our marks."], "members": [{"member": "F", "note": "The added atoms lie on the surface, and break none of its back bonds. Its own record lists a doubt.", "r²SCAN+rVV10": -2.45, "RPBE": -1.74, "rev-vdW-DF2": -2.12}, {"member": "Cl", "note": "The added atoms lie on the surface, and break none of its back bonds. Its own record lists a doubt.", "r²SCAN+rVV10": -2.06, "RPBE": -1.23, "rev-vdW-DF2": -1.78}, {"member": "Br", "note": "The added atoms lie on the surface, and break none of its back bonds. Its own record lists a doubt.", "r²SCAN+rVV10": -2.08, "RPBE": -1.21, "rev-vdW-DF2": -1.81}, {"member": "I", "note": "The added atoms lie on the surface, and break none of its back bonds. Its own record lists a doubt.", "r²SCAN+rVV10": -2.2, "RPBE": -1.23, "rev-vdW-DF2": -1.93}], "agreement": {"margin": 0.03, "all methods": {"on_each_member's_sign": {"agree": 4, "disagree": 0}, "on_each_pair's_order": {"agree": 3, "disagree": 0, "too_close_to_tell": 3}}, "RPBE against r²SCAN+rVV10": {"on_each_member's_sign": {"agree": 4, "disagree": 0}, "on_each_pair's_order": {"agree": 3, "disagree": 0, "too_close_to_tell": 3}, "mean_difference": 0.845, "mean_absolute_difference_as_percent_of_the_mean_size": 38.5, "mean_absolute_difference_in_changes_between_members_as_percent_of_their_mean_size": 63.6}, "rev-vdW-DF2 against r²SCAN+rVV10": {"on_each_member's_sign": {"agree": 4, "disagree": 0}, "on_each_pair's_order": {"agree": 5, "disagree": 0, "too_close_to_tell": 1}, "mean_difference": 0.288, "mean_absolute_difference_as_percent_of_the_mean_size": 13.1, "mean_absolute_difference_in_changes_between_members_as_percent_of_their_mean_size": 14.7}}}, {"quantity": "the change of the work function, in eV", "methods_and_checks": ["r²SCAN+rVV10, on the lowest structures that a search on learned potentials and DFT's relaxations found. A mean or a change counts from the starting surface. RPBE and rev-vdW-DF2 are single points on the r²SCAN+rVV10 structures and lattice, and of those only rev-vdW-DF2 has dispersion. The cell keeps the untreated lattice, so a modified layer can be strained. Energies have no zero-point, thermal or spin–orbit terms, and none is a barrier. Against measurements, r²SCAN+rVV10 overbound atoms on metals by a mean 12% of their bonds (28% for halogens), where RPBE erred by 5%, and its shifts of levels were off by 38%. Both missed our marks."], "members": [{"member": "F", "note": "Its own record lists a doubt.", "r²SCAN+rVV10": 1.32, "RPBE": 1.21, "rev-vdW-DF2": 1.16}, {"member": "Cl", "note": "Its own record lists a doubt.", "r²SCAN+rVV10": 0.51, "RPBE": 0.44, "rev-vdW-DF2": 0.27}, {"member": "Br", "note": "Its own record lists a doubt.", "r²SCAN+rVV10": 0.14, "RPBE": 0.06, "rev-vdW-DF2": -0.13}, {"member": "I", "note": "Its own record lists a doubt.", "r²SCAN+rVV10": -0.39, "RPBE": -0.45, "rev-vdW-DF2": -0.65}], "agreement": {"margin": 0.03, "all methods": {"on_each_member's_sign": {"agree": 3, "disagree": 1}, "on_each_pair's_order": {"agree": 6, "disagree": 0}}, "RPBE against r²SCAN+rVV10": {"on_each_member's_sign": {"agree": 4, "disagree": 0}, "on_each_pair's_order": {"agree": 6, "disagree": 0}, "mean_difference": -0.08, "mean_absolute_difference_as_percent_of_the_mean_size": 13.6, "mean_absolute_difference_in_changes_between_members_as_percent_of_their_mean_size": 2.9}, "rev-vdW-DF2 against r²SCAN+rVV10": {"on_each_member's_sign": {"agree": 3, "disagree": 1}, "on_each_pair's_order": {"agree": 6, "disagree": 0}, "mean_difference": -0.233, "mean_absolute_difference_as_percent_of_the_mean_size": 39.4, "mean_absolute_difference_in_changes_between_members_as_percent_of_their_mean_size": 6.4}}}, {"quantity": "the energy to take off Pd(g), in eV", "methods_and_checks": ["r²SCAN+rVV10. Each value is one local removal from the lowest structure that a search found, with ligands from within 5 Å. What stays behind was only relaxed, so a value is an upper bound, and can jump by several eV between members with the atom that was within reach and how well its hole heals. All the methods share those structures, so their agreement doesn't make such a jump a trend in etching. None has been checked against a measurement. RPBE and rev-vdW-DF2 are single points on the r²SCAN+rVV10 structures and lattice, and of those only rev-vdW-DF2 has dispersion. The cell keeps the untreated lattice, so a modified layer can be strained. Energies have no zero-point, thermal or spin–orbit terms, and none is a barrier."], "members": [{"member": "F", "note": "Bonds cut: 9 Pd–Pd and 1 Pd–F. Its own record lists a doubt.", "r²SCAN+rVV10": 5.07, "RPBE": 3.21, "rev-vdW-DF2": 4.43}, {"member": "Cl", "note": "Bonds cut: 9 Pd–Pd and 1 Pd–Cl. Its own record lists a doubt.", "r²SCAN+rVV10": 5.14, "RPBE": 3.38, "rev-vdW-DF2": 4.58}, {"member": "Br", "note": "Bonds cut: 9 Pd–Pd and 1 Pd–Br. Its own record lists a doubt.", "r²SCAN+rVV10": 5.19, "RPBE": 3.49, "rev-vdW-DF2": 4.65}, {"member": "I", "note": "Bonds cut: 9 Pd–Pd and 1 Pd–I. Its own record lists a doubt.", "r²SCAN+rVV10": 5.2, "RPBE": 3.54, "rev-vdW-DF2": 4.65}], "agreement": {"margin": 0.03, "all methods": {"on_each_member's_sign": {"agree": 4, "disagree": 0}, "on_each_pair's_order": {"agree": 5, "disagree": 0, "too_close_to_tell": 1}}, "RPBE against r²SCAN+rVV10": {"on_each_member's_sign": {"agree": 4, "disagree": 0}, "on_each_pair's_order": {"agree": 5, "disagree": 0, "too_close_to_tell": 1}, "mean_difference": -1.75, "mean_absolute_difference_as_percent_of_the_mean_size": 33.9, "mean_absolute_difference_in_changes_between_members_as_percent_of_their_mean_size": 150.0}, "rev-vdW-DF2 against r²SCAN+rVV10": {"on_each_member's_sign": {"agree": 4, "disagree": 0}, "on_each_pair's_order": {"agree": 5, "disagree": 0, "too_close_to_tell": 1}, "mean_difference": -0.573, "mean_absolute_difference_as_percent_of_the_mean_size": 11.1, "mean_absolute_difference_in_changes_between_members_as_percent_of_their_mean_size": 70.5}}}, {"quantity": "the energy to take off PdX₂(g), in eV", "methods_and_checks": ["r²SCAN+rVV10. Each value is one local removal from the lowest structure that a search found, with ligands from within 5 Å. What stays behind was only relaxed, so a value is an upper bound, and can jump by several eV between members with the atom that was within reach and how well its hole heals. All the methods share those structures, so their agreement doesn't make such a jump a trend in etching. None has been checked against a measurement. RPBE and rev-vdW-DF2 are single points on the r²SCAN+rVV10 structures and lattice, and of those only rev-vdW-DF2 has dispersion. The cell keeps the untreated lattice, so a modified layer can be strained. Energies have no zero-point, thermal or spin–orbit terms, and none is a barrier."], "members": [{"member": "F", "note": "Bonds cut: 9 Pd–Pd and 5 Pd–F. It had 1 of its 2 ligands, and took 1 from other atoms. Its own record lists a doubt.", "r²SCAN+rVV10": 4.67, "RPBE": 2.29, "rev-vdW-DF2": 3.93}, {"member": "Cl", "note": "Bonds cut: 9 Pd–Pd and 5 Pd–Cl. It had 1 of its 2 ligands, and took 1 from other atoms. Its own record lists a doubt.", "r²SCAN+rVV10": 5.89, "RPBE": 3.31, "rev-vdW-DF2": 5.26}, {"member": "Br", "note": "Bonds cut: 9 Pd–Pd and 5 Pd–Br. It had 1 of its 2 ligands, and took 1 from other atoms. Its own record lists a doubt.", "r²SCAN+rVV10": 6.23, "RPBE": 3.49, "rev-vdW-DF2": 5.55}, {"member": "I", "note": "Bonds cut: 9 Pd–Pd and 5 Pd–I. It had 1 of its 2 ligands, and took 1 from other atoms. Its own record lists a doubt.", "r²SCAN+rVV10": 6.69, "RPBE": 3.61, "rev-vdW-DF2": 5.91}], "agreement": {"margin": 0.03, "all methods": {"on_each_member's_sign": {"agree": 4, "disagree": 0}, "on_each_pair's_order": {"agree": 6, "disagree": 0}}, "RPBE against r²SCAN+rVV10": {"on_each_member's_sign": {"agree": 4, "disagree": 0}, "on_each_pair's_order": {"agree": 6, "disagree": 0}, "mean_difference": -2.7, "mean_absolute_difference_as_percent_of_the_mean_size": 45.9, "mean_absolute_difference_in_changes_between_members_as_percent_of_their_mean_size": 35.3}, "rev-vdW-DF2 against r²SCAN+rVV10": {"on_each_member's_sign": {"agree": 4, "disagree": 0}, "on_each_pair's_order": {"agree": 6, "disagree": 0}, "mean_difference": -0.708, "mean_absolute_difference_as_percent_of_the_mean_size": 12.1, "mean_absolute_difference_in_changes_between_members_as_percent_of_their_mean_size": 8.0}}}]}